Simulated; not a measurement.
{"formula": "Y4SnAsTe2", "space_group": "P2/m", "property": "relaxed structure and formation energy", "method": {"name": "r²SCAN+rVV10", "program": "dft"}, "notes": ["A learned potential took the relaxation's first steps, and DFT finished it. No distortion of lower symmetry was looked for, except any that an order of spins or orbitals brings, so the crystal may be unstable against one.", "The values with spin–orbit coupling rest on a further run, with no atom moved. All the others leave it out.", "The hull is built from a list of measured and predicted phases of these elements, in the same method. Most of those were relaxed by a learned potential and then loosely by DFT, which in a few left the potential's cell as it was.", "In our tests the cohesive energies of 22 transition metals missed by 0.4 eV per atom on average, and a compound carries its elements' errors in proportion.", "The states at the Fermi level are averaged over about 0.1 eV.", "A label such as Y1 counts that element's sites, in the structure's order.", "Our list of phases has no other structure of this formula, so none was compared."], "values": {"formation_energy_eV_per_atom": -1.527, "energy_above_hull_meV_per_atom": 16, "cohesive_energy_eV_per_atom": 5.14, "band_gap_eV": 0.0, "states_at_fermi_level_per_eV_per_atom": 0.26, "unenhanced_sommerfeld_coefficient_mJ_per_K2_per_mol_of_atoms": 0.61, "density_g_per_cm3": 5.91, "volume_Å3_per_atom": 28.24, "magnetic_order": "none", "formation_energy_with_spin_orbit_eV_per_atom": -1.524, "band_gap_with_spin_orbit_eV": 0.0, "states_at_fermi_level_with_spin_orbit_per_eV_per_atom": 0.26, "dimensions_of_bonding": 3, "is_polar": false, "nearest_neighbours_Å": {"Y–As": 2.92, "Y–Sn": 2.98, "Y–Te": 3.1}, "neighbours": {"Y1": "2 As at 2.92 Å, 1 Sn at 2.98 Å and 3 Te (1 at 3.12 and 2 at 3.17 Å)", "Y2": "1 As at 2.93 Å, 2 Sn at 2.99 Å and 3 Te (2 at 3.10 and 1 at 3.17 Å) [YAsTe₃, with angles of 86, 87, 91 and 177°]", "Sn": "6 Y (2 at 2.98 and 4 at 2.99 Å) [octahedron, angles 86 to 94°]", "As": "6 Y (4 at 2.92 and 2 at 2.93 Å)", "Te1": "6 Y at 3.17 Å", "Te2": "6 Y (4 at 3.10 and 2 at 3.12 Å)"}, "shortest_distances_of_other_pairs_Å": {"Y–Y": 3.98}, "lowest_mixture_of_other_formulas": [{"formula": "Y2AsTe", "space_group": "P6_3/mmc", "share_of_atoms": 0.5, "formation_energy_eV_per_atom": -1.787, "structure_is_by_analogy": true}, {"formula": "Y2SnTe", "space_group": "I4_1/amd", "share_of_atoms": 0.5, "formation_energy_eV_per_atom": -1.3, "structure_is_from": "Alexandria"}], "energy_above_that_mixture_meV_per_atom": 16}, "structure": {"cell": {"a": 7.441, "b": 4.287, "c": 7.505, "beta": 109.34}, "sites": [["Y", "2m", 0.2643, 0, 0.7756], ["Y", "2n", 0.2506, 0.5, 0.2307], ["Sn", "1a", 0, 0, 0], ["As", "1e", 0.5, 0.5, 0], ["Te", "1f", 0, 0.5, 0.5], ["Te", "1g", 0.5, 0, 0.5]], "relaxed_in": "r²SCAN+rVV10", "before_relaxation": {"source": "a calculated one from the Alexandria database", "space_group": "P2/m", "cell": {"a": 7.481, "b": 4.306, "c": 7.536, "beta": 109.19}, "sites": [["Y", "2m", 0.2654, 0, 0.7756], ["Y", "2n", 0.251, 0.5, 0.2316], ["Sn", "1a", 0, 0, 0], ["As", "1e", 0.5, 0.5, 0], ["Te", "1f", 0, 0.5, 0.5], ["Te", "1g", 0.5, 0, 0.5]]}}, "notes_on_the_results": {"notes": ["Through its 2 As and 3 Te, Y1 shares edges with 8 Y, and corners with 9 Y (Y–As/Te–Y 87 to 180°). Through its 1 As and 3 Te, Y2 shares edges with 5 Y, and corners with 10 Y (Y–As/Te–Y 87 to 180°). That count leaves out Sn.", "The formation energy is relative to hcp Y (ferromagnetic in r²SCAN+rVV10, unlike the real metal; the moments lower that metal by about 40 meV per Y atom), grey Sn, grey As and trigonal Te.", "No lower state came from starting with parallel spins."], "on_the_method": {"known_error": "On compounds with a large volume per atom in our tests, it missed measured formation enthalpies by 0.06 eV per atom and volumes by 1.7% on average. Its competing phases and elements may have used any of our builds. Put on one zero, their energies agreed within 0.13 meV per atom in nine of ten, but about one magnetic run in fifty ended in another state."}}, "run_times": {"relaxation_and_ground_state": ["The learned potential PET-MAD, first guess at the structure, which DFT may not use (8 atoms): 12 s on 4 vCPUs (AMD EPYC).", "r²SCAN+rVV10 single point, 2 runs (8 atoms): 12 s (128 k-points, light settings) and 13 s (48 k-points, spin-polarised) on 4 vCPUs (AMD EPYC).", "r²SCAN+rVV10 single point, 3 runs (8 atoms): from 6 s (128 k-points, spin-polarised, light settings) to 9 s (384 k-points) on 16 vCPUs (AMD EPYC), summing to 22 s.", "r²SCAN+rVV10 relaxation (8 atoms, 168 k-points, 5 steps): 13 s on 16 vCPUs (AMD EPYC).", "r²SCAN+rVV10 single point with band energies (8 atoms, 224 k-points, bands at 311 k-points): 13 s on 16 vCPUs (AMD EPYC).", "r²SCAN+rVV10 single point with density of states (8 atoms, 80 k-points, 640-point k-mesh for the density of states): 11 s on 16 vCPUs (AMD EPYC).", "r²SCAN+rVV10+SOC single point with density of states (8 atoms, 80 k-points, 640-point k-mesh for the density of states): 26 s on 16 vCPUs (AMD EPYC).", "Together these used 25 vCPU-minutes."]}}